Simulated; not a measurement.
{"formula": "Ti2NbAl3", "space_group": "Cmmm", "property": "relaxed structure and formation energy", "method": {"name": "r²SCAN", "program": "dft", "known_error": "On alloys and other crystals with few anions or none in our tests, it missed measured formation enthalpies by 0.05 eV per atom and volumes by 1.5% on average. Its competing phases and elements may have used one too. Put on one zero, their energies agreed within 0.13 meV per atom in nine of ten, but about one magnetic run in fifty ended in another state."}, "notes": ["A learned potential took the relaxation's first steps, and DFT finished it. No distortion of lower symmetry was looked for, except any that an order of spins or orbitals brings, so the crystal may be unstable against one.", "The hull is built from a list of measured and predicted phases of these elements, in the same method. Most of those were relaxed by a learned potential and then loosely by DFT, which in a few left the potential's cell as it was.", "In our tests the cohesive energies of 22 transition metals missed by 0.4 eV per atom on average, and a compound carries its elements' errors in proportion.", "The states at the Fermi level are averaged over about 0.1 eV.", "A label such as Al1 counts that element's sites, in the structure's order.", "The formation energy is relative to ω-Ti (lower in r²SCAN than its usual form), bcc Nb and fcc Al.", "Our list of phases has no other structure of this formula, so none was compared."], "values": {"formation_energy_eV_per_atom": -0.433, "energy_above_hull_meV_per_atom": 2, "cohesive_energy_eV_per_atom": 4.86, "band_gap_eV": 0.0, "states_at_fermi_level_per_eV_per_atom": 0.6, "unenhanced_sommerfeld_coefficient_mJ_per_K2_per_mol_of_atoms": 1.42, "density_g_per_cm3": 4.6, "volume_Å3_per_atom": 16.21, "magnetic_order": "none", "dimensions_of_bonding": 3, "is_polar": false, "nearest_neighbours_Å": {"Al–Al": 2.79, "Ti–Ti": 2.81, "Ti–Nb": 2.82}, "neighbours": {"Ti": "2 Ti at 2.81 Å, 2 Nb at 2.82 Å and 8 Al (2 at 2.84, 4 at 2.85 and 2 at 2.86 Å) [cuboctahedron]", "Nb": "4 Ti at 2.82 Å and 8 Al (4 at 2.85 and 4 at 2.87 Å) [cuboctahedron]", "Al1": "4 Al at 2.83 Å, 4 Nb at 2.85 Å and 4 Ti at 2.86 Å [cuboctahedron]", "Al2": "4 Al (2 at 2.79 and 2 at 2.83 Å), 6 Ti (2 at 2.84 and 4 at 2.85 Å) and 2 Nb at 2.87 Å [cuboctahedron]"}, "shortest_distances_of_other_pairs_Å": {"Nb–Nb": 3.98}, "lowest_mixture_of_other_formulas": [{"formula": "TiNbAl2", "space_group": "P4/mmm", "share_of_atoms": 0.5, "formation_energy_eV_per_atom": -0.428, "structure_is_from": "Alexandria"}, {"formula": "Ti5NbAl6", "space_group": "Immm", "share_of_atoms": 0.5, "formation_energy_eV_per_atom": -0.441, "structure_is_by_analogy": true}], "energy_above_that_mixture_meV_per_atom": 2}, "structure": {"cell": {"a": 3.979, "b": 11.958, "c": 4.087}, "sites": [["Ti", "4i", 0, 0.3332, 0], ["Nb", "2a", 0, 0, 0], ["Al", "2c", 0.5, 0, 0.5], ["Al", "4j", 0, 0.1683, 0.5]], "relaxed_in": "r²SCAN", "before_relaxation": {"source": "a calculated one from the Open Quantum Materials Database", "space_group": "Cmmm", "cell": {"a": 3.983, "b": 11.987, "c": 4.095}, "sites": [["Ti", "4i", 0, 0.3333, 0], ["Nb", "2a", 0, 0, 0], ["Al", "2c", 0.5, 0, 0.5], ["Al", "4j", 0, 0.1684, 0.5]]}}, "notes_on_the_results": {"notes": ["The relaxed crystal is itself among the listed phases, one from OQMD.", "No lower state came from starting with parallel or opposed spins."]}, "run_times": {"relaxation_and_ground_state": ["The learned potential PET-MAD, first guess at the structure, which DFT may not use (6 atoms): 12 s on 4 vCPUs (AMD EPYC).", "r²SCAN single point, 12 runs: from 7 s (6 atoms, 324 k-points, light settings) to 31 s (12 atoms, 189 k-points, spin-polarised, light settings) on 4 vCPUs (AMD EPYC), summing to 2.8 min.", "r²SCAN single point (12 atoms, 270 k-points, spin-polarised, light settings): 12 s on 16 vCPUs (AMD EPYC).", "r²SCAN relaxation (6 atoms, 400 k-points, 5 steps): 17 s on 4 vCPUs (AMD EPYC).", "r²SCAN relaxation (6 atoms, 864 k-points, 4 steps): 9 s on 16 vCPUs (AMD EPYC).", "r²SCAN single point with band energies (6 atoms, 480 k-points, bands at 358 k-points): 7 s on 16 vCPUs (AMD EPYC).", "Together these used 21 vCPU-minutes."]}}